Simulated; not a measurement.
{"film": "amorphous InGaZnO₄", "defect": "one added H", "method": "Plane-wave PAW DFT in VASP 6.6.1, with the potentials In_d, Ga_d_GW, Zn, O and H, at 450 eV, in a periodic amorphous cell of about 72 metal atoms, made self-consistent at the one k-point (¼, ¼, ¼). Each run begins with a rough one in PBEsol, which in a charged cell gives a BRMIX warning, as it starts from neutral atoms. Every run is a single point at a structure that r²SCAN relaxed in our DFT code, in a cell that a learned potential had quenched. A defect's structure is a minimum from a search about one site. It needn't be the lowest there, nor its charge the stable one. The cell has one defect for about 100 O, and a uniform background cancels any charge. Its O are matched to the perfect film's by the least movement, which also names any vacant site, and a distance from the defect is from the nearest of that site and its H. r²SCAN and LAK are meta-GGAs, and HSE06 is a screened hybrid. A shift is a core electron's binding energy, as XPS sees it, less its element's mean in the perfect cell. An initial-state shift has no hole, and is that of the depth of r²SCAN's 1s level, for the metals too. A shift with the hole comes from the cost in total energy of taking an electron from one atom's O 1s, In 3d, Ga 2p or Zn 2p shell and out of the cell, while the valence electrons relax, without spin, and the atoms and the other core electrons are held. That cost less the 1s level's depth is set against its mean over eight O, or two atoms of that metal, drawn at random from the perfect cell, and the difference is added to the initial-state shift. A defect's cell is aligned with the perfect one on the levels of the half of the atoms that lie furthest from the defect. The atoms described are any hydroxyl's O, the nearest metal to any H on metal and, where electrons are trapped, the nearby metal or pair of metals whose spheres gain most s electrons in r²SCAN. Beside an H, those must also match the metals that hold the electrons in our DFT code. If that leaves no O or no metal, the most changed one is added, which is that within 4 Å whose 1s level the defect moves most, up or down. In, Ga and Zn count as bonded to O within 2.65, 2.35 and 2.5 Å, and to H within 2.45, 2.2 and 2.25, and H to O within 1.3.", "film's_making": "The film is modelled by 8 cubic, periodic and stoichiometric cells of 168 atoms, with no surface and no hydrogen of their own. A learned potential cooled each from a melt, at 10 K/ps from 1,900 to 700 K, at no pressure. r²SCAN relaxed the cells to zero pressure, though a cube keeps a shear stress of about 1 GPa, and aged them: it put a vacancy (neutral, and +2) or a proton at each O, or a hydride beside each metal atom, relaxed, undid that and relaxed again, and kept any form that was over 0.04 eV lower with no O–O or metal–metal bond. A wider search can still find lower ones. A sputtered or ALD film isn't made so, and its structure may differ.", "known_errors": "An initial-state shift can have the wrong sign beside a defect: in our first 450 or so defects, r²SCAN's hole added 0.4 to 1.0 eV at a hydroxyl, and took 0.3 to 1.0 eV from a metal with trapped electrons, 0.2 ± 0.1 from a hydride's metal and 0.1 ± 0.2 from an O beside a vacancy. Beside a charged defect that was alone, with no free carriers, the shifts would be roughly 0.2 eV higher for each positive charge and lower for each negative one, which can be 100% of them, and that isn't added. The few drawn atoms leave the zero of the shifts with a hole unsure by about 0.04 eV, or 8% of a shift of 0.5 eV. In five defects' cells, a cutoff of 600 eV or four k-points moved r²SCAN's shifts by at most 0.01 eV, or 2% of their mean size. Between gases, such shifts were within about 5% of those of PySCF with all electrons, though each metal had only two or three gases. No larger cell was tried, and no second code has repeated a film.", "lab_check": "Against hydroxyls' measured O 1s shifts in eight crystalline hydroxides and oxyhydroxides, r²SCAN's were 14% (0.16 eV) off on average, mostly too small, which passes our bar of 25%. LAK's and HSE06's were 12% off. In amorphous InGaZnO₄, ZnGa₂O₄ and ZnAl₂O₄, seven separations of O 1s from a metal's line, less the same in that metal's own oxide, were 92% (0.23 eV) off in r²SCAN, which misses that bar, though the sources themselves scatter by 0.1 to 0.3 eV. The shifts of metal–metal bonds in GaSe and InSe had the right sign and were 33% too small, but are too few for a test. No shift at a vacancy or a hydride was checked.", "series": "XPS shifts: added H atoms in amorphous InGaZnO₄", "cell": {"name": "cell 5, site 74", "atoms_with_no_defect": "In24 Ga24 Zn24 O96", "side_Å": 12.84, "film's_density_g/cm³": 5.84}, "charge": "−1", "hydrogen_is": "a hydroxyl", "atoms_within_4_Å_of_the_defect_or_described_below,_by_their_numbers_in_this_cell,_xyz_in_Å": "H 168: 0.00 0.00 0.00; O 107: 0.20 -0.64 0.70; O 75: -1.66 1.63 -0.72; Zn 49: -1.46 -1.53 1.29; Zn 59: 0.65 -2.43 -0.39; Ga 27: -0.64 2.58 0.50; O 165: -0.33 1.82 2.12; In 14: 0.67 0.16 2.86; O 108: -1.10 -0.59 -2.69; O 73: 1.68 -1.71 -1.76; Ga 45: -1.10 1.26 -2.53; O 74: -1.28 -2.83 -0.46; O 105: 0.64 1.90 -2.49; O 96: 0.97 3.27 -0.14; O 141: -2.85 0.02 1.88; O 127: -0.30 -1.80 3.04; Zn 50: -2.29 -1.96 -1.90; Zn 51: 2.25 2.37 -1.46; O 103: 2.64 -0.61 2.72; Zn 62: -2.08 1.53 2.90; O 130: 1.43 -3.41 1.21; O 129: 3.52 1.01 -1.41; Zn 65: -2.65 1.81 -4.47", "about_this_form": ["In r²SCAN this form's highest filled level lies over the conduction edge or within 0.3 eV of it, so in a larger cell the band may take its electrons.", "Its H is bonded as at charge +1, and metals nearby trap the two further electrons. Except in Ga-rich films with no In, such forms nearly always lie over their site's form at +1 in HSE06, even with the Fermi level at the conduction edge."], "atoms": [{"line": "O 1s of atom 107", "is": "a hydroxyl's O", "neighbours_(and_how_many_O_each_metal_has)": "Zn at 1.98 Å (5 O), Zn at 2.14 Å (5 O), In at 2.36 Å (6 O); H at 0.967 Å", "from_the_defect_Å": 0.97, "in_the_perfect_film": "Ga at 1.87 Å (4 O), Zn at 1.94 Å (5 O), Zn at 2.07 Å (4 O)", "moved_from_there_Å": 0.57, "initial-state_shift_in_r²SCAN_eV": 0.41, "of_which_the_change_from_the_perfect_film_eV": 0.98, "shift_with_the_hole_eV": {"r²SCAN": 1.07, "LAK": 1.15, "HSE06": 1.05}}, {"line": "Ga 2p of atom 45", "is": "a metal with a share of the trapped electrons", "neighbours": "O at 1.85, 1.86 and 1.93 Å; nearest metal Zn at 2.55 Å", "from_the_defect_Å": 3.03, "in_the_perfect_film": "O at 1.83, 1.85, 1.87 and 1.94 Å; nearest metal Ga at 3.00 Å", "moved_from_there_Å": 1.6, "s_electrons_gained_in_r²SCAN": 0.11, "initial-state_shift_in_r²SCAN_eV": -0.48, "of_which_the_change_from_the_perfect_film_eV": -0.07, "shift_with_the_hole_eV": {"r²SCAN": -1.03, "LAK": -1.13, "HSE06": -1.12}}, {"line": "Zn 2p of atom 65", "is": "a metal with a share of the trapped electrons", "neighbours": "O at 2.03, 2.03 and 2.30 Å; nearest metal Ga at 2.55 Å", "from_the_defect_Å": 5.51, "in_the_perfect_film": "O at 1.91, 1.95, 2.02 and 2.18 Å; nearest metal Ga at 2.64 Å", "moved_from_there_Å": 0.67, "s_electrons_gained_in_r²SCAN": 0.06, "initial-state_shift_in_r²SCAN_eV": 0.52, "of_which_the_change_from_the_perfect_film_eV": -0.22, "shift_with_the_hole_eV": {"r²SCAN": -0.27, "LAK": -0.3, "HSE06": -0.35}}], "other_atoms_within_4_Å": {"columns": "the atom (and its neighbours), its distance from the defect in Å, its initial-state shift in r²SCAN, and the change in that from the perfect film, in eV", "rows": ["O 75 (Ga2Zn) 2.43 -0.13 0.02", "Zn 49 (5 O) 2.47 0.10 0.02", "Zn 59 (5 O, was 4 O) 2.54 -0.45 0.07", "Ga 27 (4 O) 2.70 -0.19 -0.01", "O 165 (InGaZn) 2.81 -0.33 -0.18", "In 14 (6 O, was 5 O) 2.95 0.13 -0.21", "O 108 (InGaZn) 2.97 -0.67 -0.24", "O 73 (InZn2) 2.98 -0.92 -0.26", "O 74 (InZn3) 3.14 -0.36 0.31", "O 105 (Ga2Zn) 3.20 -0.54 -0.11", "O 96 (InGa2Zn) 3.41 0.36 0.00", "O 141 (GaZn3) 3.41 -0.01 0.03", "O 127 (In2GaZn) 3.54 0.10 -0.11", "Zn 50 (5 O) 3.56 -0.34 0.11", "Zn 51 (5 O) 3.58 -0.10 0.17", "O 103 (InGaZn2) 3.84 0.00 -0.12", "Zn 62 (4 O) 3.88 -0.11 -0.02", "O 130 (InZn3) 3.89 -0.02 -0.07", "O 129 (In2Zn) 3.93 -0.56 0.08"]}, "initial-state_shifts_in_r²SCAN_of_the_cell's_95_O_other_than_a_hydroxyl's": {"mean_change_from_the_perfect_film_of_the_12_within_4_Å_eV": -0.05, "greatest_eV": {"here": 0.66, "at_the_same_sites_in_the_perfect_film": 0.68}, "number_over_+0.8_eV": {"here": 0, "at_the_same_sites_in_the_perfect_film": 0}}, "rough_addition_to_the_shifts_beside_the_defect_if_it_were_alone,_with_no_background_or_free_carriers,_as_a_point_charge_in_the_film's_calculated_static_permittivity_eV": -0.2, "mean_seconds_for_one_hole_on_16_vCPUs,_with_the_last_two_starting_from_r²SCAN's_orbitals": {"the start in PBEsol": 298, "r²SCAN": 569, "LAK": 778, "HSE06": 3276}, "run_times": ["r²SCAN ground state, with core levels and field gradients, in VASP, 2 runs (168 to 169 atoms): 502 to 617 s each on 16 vCPUs (AMD EPYC).", "single points with a core hole in r²SCAN, then LAK, then HSE06, in VASP, 3 runs (169 atoms): 3,798 to 5,547 s each on 16 vCPUs (AMD EPYC, Intel Xeon).", "LAK ground state, with core levels and field gradients, in VASP (169 atoms): 783 s on 16 vCPUs (AMD EPYC).", "HSE06 ground state, with core levels and field gradients, in VASP (169 atoms): 3,257 s on 16 vCPUs (Intel Xeon)."]}